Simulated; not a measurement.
{"formula": "Eu2SiS4", "space_group": "P2_1", "property": "band gap", "method": {"name": "HSE06, without phonons or spin–orbit coupling", "program": "our DFT code", "known_error": "In our tests on three rock-salt chalcogenides of divalent europium, HSE06's gap was 1 to 1.5 eV narrower than the measured one, and we have no test on its other compounds."}, "notes": ["With divalent europium this gap depends on the code: VASP's is usually about 0.3 eV narrower than our DFT code's.", "HSE06 with spin–orbit coupling isn't set up here for magnets.", "Coordinates of k are in the reciprocal axes of the conventional cell.", "The remaining notes are on the crystal's structure and ground state.", "r²SCAN can make the volume of a compound of divalent Eu 5% too small.", "r²SCAN puts europium's filled 4f states too high, so the real gap may be much wider than r²SCAN's.", "r²SCAN can choose the wrong magnetic order, or give one to a crystal that really has none."], "structure": {"cell": {"a": 6.527, "b": 6.669, "c": 8.061, "beta": 108.1}, "sites": [["Eu", "2a", 0.2145, -0.0051, 0.0491], ["Eu", "2a", 0.2698, 0, 0.5689], ["Si", "2a", 0.2257, 0.4685, 0.7993], ["S", "2a", 0.0067, 0.7343, 0.2658], ["S", "2a", 0.0282, 0.7286, 0.7448], ["S", "2a", 0.3961, 0.4415, 0.0687], ["S", "2a", 0.4209, 0.4487, 0.6324]], "relaxed_in": "r²SCAN", "starting_structure": "a calculated one from the Open Quantum Materials Database"}, "values": {"band_gap_eV": 2.09, "gap_type": "direct", "valence_top_at": "zone-boundary point k = (0.5, 0, 0)", "conduction_bottom_at": "zone-boundary point k = (0.5, 0, 0)", "least_direct_gap_eV": 2.09, "band_gap_with_spin_orbit_eV": null}, "ground_state": {"method": "r²SCAN", "program": "our DFT code", "energy_above_hull_meV_per_atom": 0, "band_gap_eV": 0.36, "magnetic_order": "ferromagnetic"}, "notes_on_the_results": {"notes": ["Both edges belong to the majority spin.", "The valence bands are as high at Γ, to within 0.01 eV."]}, "run_times": {"this_property": ["Our DFT code, HSE06 single point with band energies (14 atoms, 24 k-points, bands at 6 k-points, spin-polarised): 93 s on 16 vCPUs (Intel Xeon)."]}}